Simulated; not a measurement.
{"material": "amorphous Si₈₁K₁₃Ti₆ oxide", "family": "silicate glasses and oxynitrides", "design": {"base": "Si", "second": "Ti", "second_percent": 6, "third": "K", "third_percent": 13, "fourth": null, "fourth_percent": 0, "nitrogen": 0}, "nominal_atomic_percent": {"K": 4.63, "O": 64.35, "Si": 28.88, "Ti": 2.14}, "method": "One cell of this glass, which learned potentials quenched from the melt and DFT then relaxed. One cell's values scatter about the glass's. Springs kept the hot anions from pairing. So fast a quench leaves more disorder than a real glass has, and the composition may really crystallise or unmix. VASP then calculated the cells in r²SCAN+rVV10 at one k-point, without spin. A cell counts as relaxed if no force is over 0.15 eV/Å. A learned potential proposes how the ions follow a strain or a field, and directions in which it slides are pinned. That can leave one cell's modulus a fifth too high. The moduli are Voigt's averages, an upper bound. Neighbours are counted within 1.32 times the cation's usual distance to its three nearest anions, and their means are over the cations. The mean bond length averages each kind of bond's median. The formation energy is from the elements' crystals and molecules, whose runs had their own cutoff and k-meshes, with no correction. The electrons' responses are plain r²SCAN's. The spectrum is of independent electrons on a finer mesh, with the empty bands raised by HSE06's shift. Tauc's line is fitted where α is 30,000 to 200,000 per cm, and no gap is given where it ends well below the cells' lowest transitions. The index is at 633 nm, from ε∞ in a finite field, with that spectrum's dispersion.", "check_against_measurements": {"summary": "Against measurements on dense films and bulk glasses of oxides and oxynitrides, this method's mean error, and its root-mean-square error in a change, were: density 1% low and 5% (45 cases); Young's modulus 18% low and 21% (29 cases); index 1% high and 3% (34 cases); dielectric constant κ 3% low and 37% (76 cases); Tauc gap 13% low and 23% (31 cases, and 1 with no value). Over amorphous materials of all sorts, they were 1% high and 2% for 50 bond lengths, and 1% high and 13% for 53 coordination numbers. No formation energy or thermal conductivity was compared.", "properties": {"density": {"bar": "met", "least_change_taken_as_resolved": "12%"}, "Young's modulus": {"bar": "missed, with an error in a change of 21% (23% among films), against a bar of 11% and 64% for predicting no change", "least_change_taken_as_resolved": "26%"}, "refractive index": {"bar": "missed, with an error in a change of 4.1% among films, against a bar of 3.5% and 19% for predicting no change", "least_change_taken_as_resolved": "7%"}, "dielectric constant κ": {"bar": "missed, with an error in a change of 37% (45% among films), against a bar of 15% and 90% for predicting no change", "least_change_taken_as_resolved": "57%"}, "Tauc gap": {"bar": "missed, with an error in a change of 23%, against a bar of 9% and 39% for predicting no change", "least_change_taken_as_resolved": "26%"}, "mean bond length": {"bar": "missed, with an error in a change of 2.7% among films, against a bar of 2% and 22% for predicting no change", "least_change_taken_as_resolved": "4%"}, "mean coordination number": {"bar": "missed, with an error in a change of 13% (15% among films), against a bar of 10% and 69% for predicting no change", "least_change_taken_as_resolved": "17%"}}}, "atoms_in_the_cell": {"K": 4, "O": 64, "Si": 29, "Ti": 2}, "density_g_per_cm3": 2.459, "youngs_modulus_gpa": 66.002, "mean_coordination": 4.429, "mean_bond_length_angstrom": 1.874, "formation_energy_ev_per_atom": -2.975, "bulk_modulus_gpa": 36.967, "shear_modulus_gpa": 27.445, "failures": [], "structure_from_the_learned_potential": {"cubic_cell_side_angstrom": 11.23, "positions_angstrom": {"K": [[9.463, 9.767, 8.813], [6.347, 0.717, 8.932], [7.136, 8.909, 0.808], [0.962, 0.899, 2.282]], "O": [[2.377, 8.869, 0.208], [9.813, 7.07, 0.611], [2.239, 0.124, 7.342], [5.407, 6.09, 3.218], [1.744, 5.822, 7.989], [0.339, 8.327, 4.909], [9.397, 2.288, 11.188], [7.51, 10.35, 3.4], [1.266, 4.498, 5.704], [3.267, 2.089, 1.202], [5.997, 5.273, 5.677], [10.626, 0.174, 0.061], [9.391, 7.128, 9.209], [10.315, 5.656, 2.81], [3.065, 0.337, 4.167], [6.47, 7.698, 5.075], [2.85, 9.248, 5.271], [5.35, 6.104, 0.573], [0.857, 7.499, 1.917], [3.117, 9.59, 9.03], [7.184, 3.701, 11.222], [1.267, 8.86, 7.278], [8.541, 1.15, 4.579], [3.482, 7.298, 2.049], [9.775, 8.177, 2.988], [8.027, 5.431, 7.717], [7.54, 8.056, 7.573], [0.046, 1.784, 9.26], [2.422, 9.541, 2.703], [10.555, 2.652, 5.479], [4.147, 10.887, 11.164], [9.437, 0.447, 2.066], [8.996, 8.492, 5.528], [8.23, 10.926, 10.673], [6.79, 10.028, 5.89], [3.641, 1.448, 9.234], [3.692, 4.655, 6.565], [8.099, 3.099, 6.308], [3.677, 2.944, 3.734], [2.346, 6.841, 5.746], [4.96, 9.761, 3.794], [1.346, 4.049, 9.835], [0.636, 10.481, 9.217], [4.843, 8.442, 10.482], [4.082, 1.761, 6.623], [7.39, 1.319, 1.132], [5.057, 6.217, 8.155], [9.535, 4.818, 10.474], [3.182, 6.075, 10.178], [8.247, 3.072, 8.93], [10.015, 5.21, 5.433], [7.932, 5.982, 3.921], [10.867, 3.955, 7.733], [0.493, 6.435, 10.218], [3.522, 4.7, 1.871], [1.933, 0.85, 10.912], [5.613, 3.093, 2.021], [5.79, 0.867, 4.557], [6.923, 6.778, 9.836], [8.861, 3.59, 3.757], [10.117, 10.432, 4.191], [5.998, 3.775, 7.722], [5.204, 1.95, 10.942], [1.891, 2.696, 7.668]], "Si": [[3.631, 1.25, 10.947], [6.37, 2.466, 0.72], [6.419, 6.208, 4.446], [3.608, 9.486, 10.566], [11.003, 4.089, 6.114], [7.625, 3.852, 7.664], [9.293, 5.138, 3.958], [0.509, 0.553, 10.24], [2.981, 1.512, 7.779], [6.249, 10.556, 4.416], [4.002, 3.179, 2.149], [10.127, 8.841, 4.426], [7.452, 8.534, 6.029], [7.898, 6.801, 8.582], [8.885, 0.02, 3.476], [0.696, 3.122, 8.675], [10.127, 6.315, 10.423], [10.537, 7.086, 2.061], [8.977, 2.603, 5.042], [1.68, 8.298, 5.816], [1.823, 10.064, 8.212], [3.353, 9.99, 3.949], [2.292, 5.432, 6.53], [8.937, 0.741, 0.45], [4.456, 6.02, 1.9], [8.611, 3.48, 10.49], [1.766, 5.618, 9.603], [5.173, 5.041, 7.075], [2.261, 8.262, 1.694]], "Ti": [[4.168, 1.614, 4.826], [5.02, 6.665, 10.063]]}}, "structure_relaxed_by_dft": {"cubic_cell_side_angstrom": 11.218, "positions_angstrom": {"K": [[9.439, 9.814, 8.785], [6.337, 0.712, 8.947], [7.155, 8.905, 0.764], [0.947, 0.913, 2.265]], "O": [[2.373, 8.855, 0.195], [9.807, 7.088, 0.596], [2.239, 0.126, 7.34], [5.367, 6.054, 3.238], [1.765, 5.798, 7.975], [0.327, 8.288, 4.915], [9.397, 2.307, 11.206], [7.506, 10.321, 3.389], [1.27, 4.489, 5.684], [3.261, 2.085, 1.21], [6.013, 5.237, 5.682], [10.611, 0.183, 0.065], [9.389, 7.145, 9.181], [10.296, 5.64, 2.782], [3.074, 0.366, 4.172], [6.438, 7.676, 5.075], [2.832, 9.248, 5.251], [5.354, 6.094, 0.585], [0.853, 7.5, 1.923], [3.133, 9.573, 9.01], [7.175, 3.71, 11.213], [1.272, 8.841, 7.272], [8.531, 1.13, 4.595], [3.48, 7.31, 2.05], [9.748, 8.16, 2.989], [8.026, 5.426, 7.712], [7.505, 8.056, 7.574], [0.043, 1.774, 9.235], [2.41, 9.556, 2.687], [10.549, 2.644, 5.47], [4.139, 10.872, 11.153], [9.434, 0.448, 2.076], [8.963, 8.475, 5.527], [8.205, 10.936, 10.664], [6.754, 10.02, 5.873], [3.638, 1.464, 9.233], [3.7, 4.624, 6.545], [8.099, 3.092, 6.312], [3.651, 2.972, 3.741], [2.369, 6.831, 5.736], [4.945, 9.752, 3.764], [1.354, 4.032, 9.827], [0.644, 10.455, 9.221], [4.854, 8.423, 10.479], [4.115, 1.741, 6.63], [7.393, 1.347, 1.167], [5.056, 6.195, 8.152], [9.529, 4.833, 10.457], [3.188, 6.066, 10.182], [8.258, 3.065, 8.934], [10.0, 5.202, 5.411], [7.91, 5.966, 3.906], [10.862, 3.959, 7.721], [0.502, 6.426, 10.191], [3.493, 4.706, 1.847], [1.93, 0.862, 10.897], [5.595, 3.115, 2.03], [5.78, 0.878, 4.505], [6.928, 6.757, 9.841], [8.849, 3.569, 3.747], [10.107, 10.409, 4.203], [6.0, 3.755, 7.738], [5.204, 1.951, 10.948], [1.9, 2.696, 7.648]], "Si": [[3.629, 1.253, 10.945], [6.365, 2.48, 0.738], [6.4, 6.183, 4.445], [3.616, 9.465, 10.55], [10.994, 4.088, 6.099], [7.629, 3.845, 7.67], [9.274, 5.124, 3.937], [0.506, 0.549, 10.23], [2.991, 1.512, 7.771], [6.233, 10.548, 4.388], [3.98, 3.191, 2.154], [10.106, 8.815, 4.432], [7.416, 8.523, 6.024], [7.892, 6.8, 8.573], [8.879, 0.01, 3.482], [0.7, 3.114, 8.658], [10.123, 6.331, 10.397], [10.52, 7.081, 2.053], [8.968, 2.589, 5.041], [1.681, 8.279, 5.806], [1.827, 10.045, 8.204], [3.34, 10.002, 3.938], [2.306, 5.416, 6.51], [8.926, 0.751, 0.462], [4.44, 6.019, 1.903], [8.609, 3.492, 10.493], [1.777, 5.603, 9.589], [5.176, 5.014, 7.075], [2.253, 8.266, 1.689]], "Ti": [[4.179, 1.646, 4.824], [5.025, 6.639, 10.063]]}}, "run_times": ["melt and quench on the learned potential PET-MAD-S 1.6 (with VASP's single points, to correct its pressure), 6 runs (99 to 102 atoms): 6,884 to 8,413 s each on 4 vCPUs (AMD EPYC).", "r²SCAN+rVV10 relaxation in VASP, 6 runs (99 to 102 atoms): 276 to 1,702 s each on 16 vCPUs (AMD EPYC, Intel Xeon).", "r²SCAN response to a field in VASP, 4 runs (99 to 102 atoms): 1,676 to 3,079 s each on 16 vCPUs (AMD EPYC).", "r²SCAN+rVV10 force constants in VASP, 4 runs (99 to 102 atoms): 625 to 1,249 s each on 16 vCPUs (AMD EPYC, Intel Xeon).", "r²SCAN+rVV10 elastic constants in VASP, 6 runs (99 to 102 atoms): 979 to 2,275 s each on 16 vCPUs (AMD EPYC, Intel Xeon).", "HSE06 levels in VASP, 4 runs (99 to 102 atoms): 159 to 262 s each on 16 vCPUs (AMD EPYC).", "r²SCAN optical spectrum in VASP, 4 runs (99 to 102 atoms): 933 to 1,387 s each on 16 vCPUs (AMD EPYC).", "r²SCAN response to a field in VASP (again, by damped steps, as the Born charges had missed their sum rule) (99 atoms): 2,478 s on 16 vCPUs (AMD EPYC)."]}